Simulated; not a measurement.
{"formula": "Zr2ON2", "space_group": "P1", "property": "electric field gradients and quadrupole couplings", "method": {"name": "r²SCAN", "program": "dft", "known_error": "In our tests on 74 crystals, 83 quadrupole couplings of various elements lay typically 10% from the measured ones, and within 25% four times in five, though small ones can be far off."}, "notes": ["The gradients are for atoms at rest. Vzz is the tensor's principal value of largest size. A coupling is the size of eQVzz/h, for the isotope's tabulated quadrupole moment Q (Stone, IAEA, INDC(NDS)-0833, 2021). A site's number counts its element's sites in the structure's order.", "The remaining notes are on the crystal's structure and ground state.", "The gap in r²SCAN is typically 20 to 30% too narrow, by our tests."], "caution": "Some of these results are doubtful; see the notes after them.", "structure": {"cell": {"a": 8.774, "b": 8.785, "c": 8.788, "alpha": 109.33, "beta": 109.42, "gamma": 109.57}, "sites": [["Zr", "1a", 0, 0, 0], ["Zr", "1a", 0.0009, 0.4996, 0.4982], ["Zr", "1a", 0.0325, 0.7921, 0.2606], ["Zr", "1a", 0.2162, 0.76, 0.9713], ["Zr", "1a", 0.2452, 0.0415, 0.788], ["Zr", "1a", 0.2608, 0.5471, 0.3044], ["Zr", "1a", 0.2993, 0.2659, 0.5469], ["Zr", "1a", 0.4742, 0.7239, 0.7616], ["Zr", "1a", 0.4998, 0.0092, 0.5067], ["Zr", "1a", 0.512, 0.5285, 0.0211], ["Zr", "1a", 0.5283, 0.2897, 0.2566], ["Zr", "1a", 0.7173, 0.7691, 0.475], ["Zr", "1a", 0.7475, 0.977, 0.2198], ["Zr", "1a", 0.7566, 0.4806, 0.7247], ["Zr", "1a", 0.7872, 0.2608, 0.0491], ["Zr", "1a", 0.9647, 0.2255, 0.7516], ["O", "1a", 0.0393, 0.0607, 0.2806], ["O", "1a", 0.0423, 0.2836, 0.036], ["O", "1a", 0.2314, 0.2816, 0.7739], ["O", "1a", 0.2388, 0.7825, 0.7346], ["O", "1a", 0.2801, 0.7779, 0.2372], ["O", "1a", 0.5365, 0.2708, 0.9872], ["O", "1a", 0.729, 0.249, 0.7816], ["O", "1a", 0.7798, 0.5627, 0.5269], ["N", "1a", 0.014, 0.4763, 0.7462], ["N", "1a", 0.2266, 0.4616, 0.4955], ["N", "1a", 0.2618, 0.9985, 0.5411], ["N", "1a", 0.2769, 0.0429, 0.0489], ["N", "1a", 0.4545, 0.4933, 0.2327], ["N", "1a", 0.4671, 0.7499, 0.0211], ["N", "1a", 0.4954, 0.2425, 0.4667], ["N", "1a", 0.5096, 0.7846, 0.5502], ["N", "1a", 0.5469, 0.5211, 0.783], ["N", "1a", 0.7339, 0.9814, 0.9652], ["N", "1a", 0.7437, 0.0292, 0.4793], ["N", "1a", 0.7612, 0.2437, 0.2797], ["N", "1a", 0.7753, 0.7426, 0.2476], ["N", "1a", 0.9587, 0.7411, 0.9785], ["N", "1a", 0.9716, 0.966, 0.7366], ["N", "1a", 0.9947, 0.5443, 0.2676]], "relaxed_in": "r²SCAN", "starting_structure": "a calculated one from the Materials Project"}, "values": {"sites": {"Zr1": {"Vzz_1e21_V_per_m2": 13.4, "asymmetry": 0.3, "isotope": "91Zr", "quadrupole_coupling_size_MHz": 57.1, "highest_NQR_line_MHz": 16.8}, "Zr2": {"Vzz_1e21_V_per_m2": 12.6, "asymmetry": 0.23, "isotope": "91Zr", "quadrupole_coupling_size_MHz": 53.6, "highest_NQR_line_MHz": 15.9}, "Zr3": {"Vzz_1e21_V_per_m2": -4.64, "asymmetry": 0.35, "isotope": "91Zr", "quadrupole_coupling_size_MHz": 19.8, "highest_NQR_line_MHz": 5.79}, "Zr4": {"Vzz_1e21_V_per_m2": -8.75, "asymmetry": 0.67, "isotope": "91Zr", "quadrupole_coupling_size_MHz": 37.2, "highest_NQR_line_MHz": 10.4}, "Zr5": {"Vzz_1e21_V_per_m2": -11.2, "asymmetry": 0.23, "isotope": "91Zr", "quadrupole_coupling_size_MHz": 47.7, "highest_NQR_line_MHz": 14.2}, "Zr6": {"Vzz_1e21_V_per_m2": -11.3, "asymmetry": 0.75, "isotope": "91Zr", "quadrupole_coupling_size_MHz": 47.9, "highest_NQR_line_MHz": 13.2}, "Zr7": {"Vzz_1e21_V_per_m2": -10.5, "asymmetry": 0.67, "isotope": "91Zr", "quadrupole_coupling_size_MHz": 44.8, "highest_NQR_line_MHz": 12.5}, "Zr8": {"Vzz_1e21_V_per_m2": 9.7, "asymmetry": 0.72, "isotope": "91Zr", "quadrupole_coupling_size_MHz": 41.3, "highest_NQR_line_MHz": 11.4}, "Zr9": {"Vzz_1e21_V_per_m2": 14.4, "asymmetry": 0.36, "isotope": "91Zr", "quadrupole_coupling_size_MHz": 61.2, "highest_NQR_line_MHz": 17.9}, "Zr10": {"Vzz_1e21_V_per_m2": 12.2, "asymmetry": 0.53, "isotope": "91Zr", "quadrupole_coupling_size_MHz": 51.8, "highest_NQR_line_MHz": 14.8}, "Zr11": {"Vzz_1e21_V_per_m2": -4.79, "asymmetry": 0.44, "isotope": "91Zr", "quadrupole_coupling_size_MHz": 20.4, "highest_NQR_line_MHz": 5.91}, "Zr12": {"Vzz_1e21_V_per_m2": -6.79, "asymmetry": 0.22, "isotope": "91Zr", "quadrupole_coupling_size_MHz": 28.9, "highest_NQR_line_MHz": 8.59}, "Zr13": {"Vzz_1e21_V_per_m2": 9.59, "asymmetry": 0.87, "isotope": "91Zr", "quadrupole_coupling_size_MHz": 40.8, "highest_NQR_line_MHz": 11.0}, "Zr14": {"Vzz_1e21_V_per_m2": 12.0, "asymmetry": 0.76, "isotope": "91Zr", "quadrupole_coupling_size_MHz": 51.0, "highest_NQR_line_MHz": 14.0}, "Zr15": {"Vzz_1e21_V_per_m2": -6.4, "asymmetry": 0.79, "isotope": "91Zr", "quadrupole_coupling_size_MHz": 27.2, "highest_NQR_line_MHz": 7.46}, "Zr16": {"Vzz_1e21_V_per_m2": -8.81, "asymmetry": 0.89, "isotope": "91Zr", "quadrupole_coupling_size_MHz": 37.5, "highest_NQR_line_MHz": 10.1}, "O1": {"Vzz_1e21_V_per_m2": 2.24, "asymmetry": 0.63, "isotope": "17O", "quadrupole_coupling_size_MHz": 1.39, "highest_NQR_line_MHz": 0.39}, "O2": {"Vzz_1e21_V_per_m2": 2.02, "asymmetry": 0.44, "isotope": "17O", "quadrupole_coupling_size_MHz": 1.25, "highest_NQR_line_MHz": 0.363}, "O3": {"Vzz_1e21_V_per_m2": -1.84, "asymmetry": 0.79, "isotope": "17O", "quadrupole_coupling_size_MHz": 1.14, "highest_NQR_line_MHz": 0.311}, "O4": {"Vzz_1e21_V_per_m2": 2.18, "asymmetry": 0.51, "isotope": "17O", "quadrupole_coupling_size_MHz": 1.35, "highest_NQR_line_MHz": 0.387}, "O5": {"Vzz_1e21_V_per_m2": 1.88, "asymmetry": 0.97, "isotope": "17O", "quadrupole_coupling_size_MHz": 1.17, "highest_NQR_line_MHz": 0.31}, "O6": {"Vzz_1e21_V_per_m2": -1.65, "asymmetry": 0.92, "isotope": "17O", "quadrupole_coupling_size_MHz": 1.02, "highest_NQR_line_MHz": 0.274}, "O7": {"Vzz_1e21_V_per_m2": 1.63, "asymmetry": 0.43, "isotope": "17O", "quadrupole_coupling_size_MHz": 1.01, "highest_NQR_line_MHz": 0.292}, "O8": {"Vzz_1e21_V_per_m2": 1.71, "asymmetry": 0.94, "isotope": "17O", "quadrupole_coupling_size_MHz": 1.06, "highest_NQR_line_MHz": 0.282}, "N1": {"Vzz_1e21_V_per_m2": 1.16, "asymmetry": 0.39, "Vzz_axis": "at 76° to its shortest bond (to Zr)", "isotope": "14N", "quadrupole_coupling_size_MHz": 0.575, "highest_NQR_line_MHz": 0.487}, "N2": {"Vzz_1e21_V_per_m2": -1.4, "asymmetry": 0.19, "Vzz_axis": "at 36° to its shortest bond (to Zr)", "isotope": "14N", "quadrupole_coupling_size_MHz": 0.69, "highest_NQR_line_MHz": 0.551}, "N3": {"Vzz_1e21_V_per_m2": 1.32, "asymmetry": 0.6, "Vzz_axis": "at 71° to its shortest bond (to Zr)", "isotope": "14N", "quadrupole_coupling_size_MHz": 0.65, "highest_NQR_line_MHz": 0.585}, "N4": {"Vzz_1e21_V_per_m2": 1.42, "asymmetry": 0.47, "Vzz_axis": "at 70° to its shortest bond (to Zr)", "isotope": "14N", "quadrupole_coupling_size_MHz": 0.704, "highest_NQR_line_MHz": 0.61}, "N5": {"Vzz_1e21_V_per_m2": -1.11, "asymmetry": 0.44, "Vzz_axis": "at 26° to its shortest bond (to Zr)", "isotope": "14N", "quadrupole_coupling_size_MHz": 0.548, "highest_NQR_line_MHz": 0.472}, "N6": {"Vzz_1e21_V_per_m2": 1.18, "asymmetry": 0.99, "isotope": "14N", "quadrupole_coupling_size_MHz": 0.584, "highest_NQR_line_MHz": 0.583}, "N7": {"Vzz_1e21_V_per_m2": -1.04, "asymmetry": 0.55, "Vzz_axis": "at 41° to its shortest bond (to Zr)", "isotope": "14N", "quadrupole_coupling_size_MHz": 0.513, "highest_NQR_line_MHz": 0.455}, "N8": {"Vzz_1e21_V_per_m2": -1.31, "asymmetry": 0.99, "isotope": "14N", "quadrupole_coupling_size_MHz": 0.65, "highest_NQR_line_MHz": 0.648}, "N9": {"Vzz_1e21_V_per_m2": 1.53, "asymmetry": 0.88, "Vzz_axis": "at 30° to its shortest bond (to Zr)", "isotope": "14N", "quadrupole_coupling_size_MHz": 0.756, "highest_NQR_line_MHz": 0.732}, "N10": {"Vzz_1e21_V_per_m2": 1.15, "asymmetry": 0.95, "Vzz_axis": "at 30° to its shortest bond (to Zr)", "isotope": "14N", "quadrupole_coupling_size_MHz": 0.567, "highest_NQR_line_MHz": 0.561}, "N11": {"Vzz_1e21_V_per_m2": 0.94, "asymmetry": 0.8, "Vzz_axis": "at 29° to its shortest bond (to Zr)", "isotope": "14N", "quadrupole_coupling_size_MHz": 0.467, "highest_NQR_line_MHz": 0.444}, "N12": {"Vzz_1e21_V_per_m2": 1.35, "asymmetry": 0.61, "Vzz_axis": "at 68° to its shortest bond (to Zr)", "isotope": "14N", "quadrupole_coupling_size_MHz": 0.668, "highest_NQR_line_MHz": 0.602}, "N13": {"Vzz_1e21_V_per_m2": -1.31, "asymmetry": 0.79, "Vzz_axis": "at 25° to its shortest bond (to Zr)", "isotope": "14N", "quadrupole_coupling_size_MHz": 0.648, "highest_NQR_line_MHz": 0.613}, "N14": {"Vzz_1e21_V_per_m2": 1.55, "asymmetry": 0.53, "Vzz_axis": "at 61° to its shortest bond (to Zr)", "isotope": "14N", "quadrupole_coupling_size_MHz": 0.768, "highest_NQR_line_MHz": 0.678}, "N15": {"Vzz_1e21_V_per_m2": -1.14, "asymmetry": 0.6, "Vzz_axis": "at 60° to its shortest bond (to Zr)", "isotope": "14N", "quadrupole_coupling_size_MHz": 0.563, "highest_NQR_line_MHz": 0.506}, "N16": {"Vzz_1e21_V_per_m2": 1.22, "asymmetry": 0.56, "Vzz_axis": "at 69° to its shortest bond (to Zr)", "isotope": "14N", "quadrupole_coupling_size_MHz": 0.601, "highest_NQR_line_MHz": 0.535}}}, "ground_state": {"method": "r²SCAN", "program": "dft", "energy_above_hull_meV_per_atom": 0, "magnetic_order": "none"}, "notes_on_the_results": {"notes": ["By Löwdin's projections, N14's p orbital along the axis of Vzz holds 1.40 electrons, and the two across it 1.45 each on average; N4's p orbital along the axis of Vzz holds 1.41 electrons, and the two across it 1.44 each on average; N9's p orbital along the axis of Vzz holds 1.41 electrons, and the two across it 1.44 each on average. These counts move charge from anions to cations, so they compare only between sites with like neighbours, and to about 0.03 electron. In our tests an imbalance of under 0.2 electron followed the gradient poorly.", "Where the asymmetry is near 1, Vzz's sign and axis say little."]}, "run_times": {"this_property": ["r²SCAN single point with electric field gradients (40 atoms, 96 k-points): 57 s on 16 vCPUs (Intel Xeon).", "r²SCAN single point (40 atoms, 96 k-points): 66 s on 16 vCPUs (AMD EPYC).", "Together these used 33 vCPU-minutes."]}}